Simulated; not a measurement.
{"formula": "VFe", "space_group": "Pm-3m", "property": "core-level shift in X-ray photoemission", "of": {"line": "Fe 2p", "reference": "LaFePO, in space group 129"}, "method": {"name": "r²SCAN without spin–orbit coupling, with a core electron lifted to the Fermi level on one atom in a supercell of 32 atoms, and the valence electrons relaxed (ΔSCF). Our own script subtracts the reference crystal's result", "program": "VASP 6.6.1", "known_error": "Our only tests on magnets were ten lines of Fe, Co, Ni, NiO, Co₃Sn₂S₂, CuBi₂O₄ and VN (to which r²SCAN gives moments), of which divalent Cu's lay 1.5 eV below the measured one, and the others from 0.7 below to 0.4 above, while in ionic oxides without moments most lines were about 1 eV too high."}, "notes": ["A positive shift is a higher binding energy than the reference's. The initial-state part is from the level's depth in the ground state, and the screening part is positive where the hole is screened less well than in the reference. Satellites, vibrations and surfaces are left out.", "The level's depth is from the crystal's own cell, and the screening part from two runs of the supercell with the same settings, with the hole and without. There the hole's atom is a species of its own, and the others may have softer PAW files.", "The reference was calculated at its structure as relaxed in r²SCAN.", "The remaining notes are on the crystal's structure and ground state.", "r²SCAN puts the magnetic metals Cr, Fe and Co too low in energy beside many of their compounds, so one that has been made can seem unstable, most of all where that element is among its competing phases.", "r²SCAN can give a metal moments that are too large, or that the real one lacks, and can choose the wrong order."], "caution": "Some of these results are doubtful; see the notes after them.", "values": {"binding_energy_shift_eV": null, "counted_from": "the Fermi level", "reference_counted_from": "the Fermi level"}, "structure": {"cell": {"a": 2.935}, "sites": [["V", "1a", 0, 0, 0], ["Fe", "1b", 0.5, 0.5, 0.5]], "relaxed_in": "r²SCAN", "starting_structure": "a measured one from the Crystallography Open Database"}, "ground_state": {"method": "r²SCAN", "program": "our DFT code", "energy_above_hull_meV_per_atom": 55, "magnetic_order": "ferrimagnetic"}, "notes_on_the_results": {"notes": ["With the hole, its atom's moment went from 2.4 to −1.3 μB, which is more than an electron that screens it could do. The electrons have probably ended in another spin state, so these numbers aren't counted as this crystal's values.", "These are the figures that aren't counted. Fe: 707.48 eV, which is 0.68 higher than in LaFePO: +0.83 from the level's depth in the ground state, and −0.15 from the screening of the hole.", "The spins were started in the crystal's ferrimagnetic order. The reference, LaFePO, is calculated with no moments allowed, so any shift includes what the moments themselves do. The calculated moment on Fe, if it is real, would split the line into a multiplet. That is left out, since the level is averaged over both spins, so a spectrum's tallest peak may lie elsewhere.", "The remaining notes are on the crystal's structure and ground state.", "Learned potentials relaxed some other structures of this formula and put them higher, and DFT didn't calculate them, so one may still be lower."]}, "run_times": {"this_property": ["VASP, r²SCAN ground state with its core levels, 2 runs: 59 s (2 atoms, 8,788 k-points, spin-polarised) and 13 min (8 atoms, 648 k-points) on 16 vCPUs.", "VASP, r²SCAN ΔSCF core-level binding energy from a ground state and a core-hole run, 2 runs: 12 min (32 atoms, 4×4×4 k-mesh, spin-polarised) and 51 min (64 atoms, 3×3×3 k-mesh) on 16 vCPUs.", "Together these used 21 vCPU-hours.", "Its runs, timed or not, include those on its reference."]}}